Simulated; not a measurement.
{"formula": "Y8Se3S4", "space_group": "C2/m", "property": "band gap", "method": {"name": "HSE06, without phonons or spin–orbit coupling", "program": "dft", "known_error": "In our tests HSE06 closed several narrow gaps, of up to 0.3 eV, and an optical one of 0.75 eV. A zero can also be false where the real crystal has a lower symmetry."}, "notes": ["The calculation keeps the crystal's symmetry, so it could miss a gap that needs orbitals or charges to order, or atoms to pair."], "structure": {"cell": {"a": 11.21, "b": 11.224, "c": 7.911, "beta": 134.87}, "sites": [["Y", "4g", 0, 0.2611, 0], ["Y", "4h", 0, 0.2437, 0.5], ["Y", "4i", 0.2521, 0, 0.5171], ["Y", "4i", 0.2527, 0, 0.99], ["Se", "2a", 0, 0, 0], ["Se", "4f", 0.25, 0.25, 0.5], ["S", "2b", 0, 0.5, 0], ["S", "2c", 0, 0, 0.5], ["S", "4e", 0.25, 0.25, 0]], "relaxed_in": "r²SCAN", "starting_structure": "a calculated one from the Alexandria database"}, "values": {"band_gap_eV": 0.0}, "ground_state": {"method": "r²SCAN", "program": "dft", "energy_above_hull_meV_per_atom": 27, "band_gap_eV": 0.0, "magnetic_order": "none"}, "run_times": {"this_property": ["HSE06 single point with band energies (15 atoms, 48 k-points, bands at 13 k-points): 52 s on 16 vCPUs (AMD EPYC)."]}}